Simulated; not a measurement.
{"formula": "SrMg2Bi2", "space_group": "P-3m1", "property": "surface energy and band edges", "of": {"face": "(1 0 -1 1)", "termination": "Mg, with Bi at 0.78 Å beneath it as cut"}, "method": {"name": "r²SCAN+rVV10 on a slab, with HSE06 for the band edges that are marked so", "program": "dft", "known_error": "In our tests on ten faces, ionisation energies were on average 0.4 eV off in HSE06 and 0.8 in r²SCAN, and up to 1.1 and 1.7 too low (MgO), and seven faces' affinities 0.3 and 0.4 eV off on average, and up to 0.9 and 1.2; the surface energy is untested."}, "notes": ["The slab is bare and stoichiometric. A learned potential (PET-OMat) chose its cut and starting positions, from which r²SCAN+rVV10 relaxed it, with its middle held. A reconstruction may have been missed.", "The remaining notes are on the crystal's structure and ground state.", "The ground state's two gaps alone don't show whether spin–orbit coupling has inverted the bands.", "Without spin–orbit coupling, the gap in r²SCAN+rVV10 of a compound of Pb, Bi or Po can be far wider than the real one, as it is in PbTe and Bi₂Te₃.", "With spin–orbit coupling a gap in r²SCAN+rVV10 is usually too narrow, unless the bands are inverted, so it needn't be nearer the real one than the gap without."], "caution": "Some of these results are doubtful; see the notes after them.", "values": {"surface_energy_J_per_m2": 0.5, "ionisation_energy_eV": 3.81, "electron_affinity_eV": 2.67, "ionisation_energy_hse06_eV": 3.86, "electron_affinity_hse06_eV": 2.73, "gap_at_face_eV": 1.13, "tensile_surface_stress_averaged_over_directions_N_per_m": 0.3, "outer_atoms_move_out_from_slab_middle_A": {"Mg": -0.43}}, "structure": {"cell": {"a": 4.798, "c": 7.936}, "sites": [["Sr", "1a", 0, 0, 0], ["Mg", "2d", "1/3", "2/3", 0.3742], ["Bi", "2d", "1/3", "2/3", 0.7467]], "relaxed_in": "r²SCAN+rVV10", "starting_structure": "a calculated one from the Materials Project", "slab": {"atoms": 30, "thickness_A": 22.1, "surface_cell": {"a": 4.8, "b": 9.27, "gamma": 75.0}}}, "ground_state": {"method": "r²SCAN+rVV10", "program": "dft", "energy_above_hull_meV_per_atom": 0, "magnetic_order": "none"}, "notes_on_the_results": {"notes": ["The cut breaks 4.7 Mg–Bi (2.93 Å) and 4.7 Sr–Bi (3.42 Å) bonds per nm², besides 2.3 Mg–Mg (3.41 Å) contacts, for the two new faces together.", "The values leave out spin–orbit coupling, which takes the crystal's gap from 1.13 to 0.56 eV, and can move both band edges. If it inverts the bands, the real face may have states that cross the gap."]}, "run_times": {"this_property": ["The learned potential PET-OMat, first guess at the structure, which DFT may not use (5 atoms): 8 s on 4 vCPUs (Intel Xeon).", "The learned potential PET-OMat, screening and relaxations of candidate slabs, 3 runs (at most 128 atoms): from 22 s (1 face) to 1.9 min (12 faces) on 16 vCPUs, summing to 2.7 min.", "r²SCAN+rVV10 relaxation in a fixed cell, 5 runs (cell with vacuum): from 7 s (15 atoms, 16 k-points, 2 steps) to 46 s (60 atoms, 6 k-points, 5 steps) on 16 vCPUs (AMD EPYC), summing to 2.1 min.", "r²SCAN+rVV10 relaxation in a fixed cell (10 atoms, 16 k-points, cell with vacuum, 4 steps): 15 s on 4 vCPUs (AMD EPYC).", "r²SCAN+rVV10 single point, 5 runs (cell with vacuum): from 13 s (20 atoms, 15 k-points) to 33 s (60 atoms, 9 k-points) on 16 vCPUs (AMD EPYC), summing to 2.0 min.", "r²SCAN+rVV10 single point, 7 runs: from 7 s (5 atoms, 100 k-points) to 25 s (20 atoms, 6 k-points, cell with vacuum) on 4 vCPUs (AMD EPYC), summing to 94 s.", "r²SCAN+rVV10 single point with band energies, 3 runs (cell with vacuum): from 12 s (15 atoms, 25 k-points, bands at 12 k-points) to 77 s (60 atoms, 9 k-points, bands at 14 k-points) on 16 vCPUs (AMD EPYC), summing to 1.9 min.", "r²SCAN+rVV10 single point with band energies, 2 runs (5 atoms, bands at 1 k-point): 8 s (75 k-points) and 9 s (144 k-points) on 4 vCPUs (AMD EPYC).", "HSE06 single point with band energies (5 atoms, 144 k-points, bands at 1 k-point): 16 s on 16 vCPUs (AMD EPYC).", "HSE06 single point, 3 runs (cell with vacuum): from 34 s (10 atoms, 9 k-points) to 31 min (40 atoms, 4 k-points) on 16 vCPUs (AMD EPYC), summing to 38 min.", "Together these used 13 vCPU-hours.", "These runs were for 3 cuts of its faces together."]}}